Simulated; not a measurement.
{"formula": "Sr3SnO", "space_group": "Pm-3m", "property": "relaxed structure and formation energy", "method": {"name": "r²SCAN+rVV10", "program": "dft", "known_error": "On compounds with a large volume per atom in our tests, it missed measured formation enthalpies by 0.06 eV per atom and volumes by 1.7% on average."}, "notes": ["The values with spin–orbit coupling rest on a further run, with no atom moved. All the others leave it out.", "The hull is built from a list of measured and predicted phases of these elements, in the same method. Most of those were relaxed by a learned potential and then loosely by DFT, which in a few left the potential's cell as it was.", "Our list of phases has no other structure of this formula, so none was compared.", "The relaxed crystal is itself among the listed phases, one from the Materials Project."], "caution": "Some of these results are doubtful; see the notes after them.", "structure": {"cell": {"a": 5.122}, "sites": [["Sr", "3c", 0, 0.5, 0.5], ["Sn", "1a", 0, 0, 0], ["O", "1b", 0.5, 0.5, 0.5]], "relaxed_in": "r²SCAN+rVV10", "before_relaxation": {"source": "a guess, made by putting other elements into a known structure and scaling its cell", "space_group": "Pnma", "cell": {"a": 7.215, "b": 10.213, "c": 7.227}, "sites": [["Sr", "4c", 0.0054, 0.25, 0.057], ["Sr", "8d", 0.2258, 0.0285, 0.7276], ["Sn", "4c", 0.4878, 0.25, 0.009], ["O", "4a", 0, 0, 0]]}}, "values": {"formation_energy_eV_per_atom": -1.744, "energy_above_hull_meV_per_atom": 0, "cohesive_energy_eV_per_atom": 4.17, "band_gap_eV": 0.0, "states_at_fermi_level_per_eV_per_atom": 0.003, "unenhanced_sommerfeld_coefficient_mJ_per_K2_per_mol_of_atoms": 0.008, "density_g_per_cm3": 4.91, "volume_Å3_per_atom": 26.87, "magnetic_order": "none", "formation_energy_with_spin_orbit_eV_per_atom": -1.745, "band_gap_with_spin_orbit_eV": 0.0, "states_at_fermi_level_with_spin_orbit_per_eV_per_atom": 0.003, "dimensions_of_bonding": 3, "is_polar": false, "nearest_neighbours_Å": {"Sr–O": 2.56, "Sr–Sn": 3.62}, "neighbours": {"Sr": "2 O at 2.56 Å (180° apart), 8 Sr at 3.62 Å and 4 Sn at 3.62 Å", "Sn": "12 Sr at 3.62 Å [cuboctahedron]", "O": "6 Sr at 2.56 Å [OSr₆ octahedron]"}, "lowest_mixture_of_other_formulas": [{"formula": "Sr2Sn", "space_group": "Pnma", "share_of_atoms": 0.6, "formation_energy_eV_per_atom": -0.77, "structure_is_from": "the Materials Project"}, {"formula": "SrO", "space_group": "Fm-3m", "share_of_atoms": 0.4, "formation_energy_eV_per_atom": -3.043, "structure_is_from": "the Materials Project"}], "energy_above_that_mixture_meV_per_atom": -65}, "measured": ["The measured isomer shift of its Sn atoms is 1.82 mm/s, against BaSnO₃, at 300 K, by Mössbauer spectroscopy, on a powder (Ikeda et al., arXiv:1911.12934, 2019).", "The measured binding energy of the core level of its Sn atoms is 483.87 eV, for the 3d5/2 line, counted from the Fermi level, by x-ray photoelectron spectroscopy, on a film (Huang et al., arXiv:1909.12270, 2019).", "Measured: density 4.78 g/cm³ (perovskite type)."], "notes_on_the_results": {"notes": ["DFT reaches this structure both by itself and after a learned potential has taken the relaxation's first steps. No distortion of lower symmetry was looked for, except any that an order of spins or orbitals brings, so the crystal may be unstable against one.", "The states at the Fermi level are averaged over about 0.1 eV. The mesh of k-points doesn't resolve so few, so they and the Sommerfeld coefficient are only rough.", "The crystal's relaxation began in space group Pnma with 20 atoms in the primitive cell, and ended within 0.03 Å of the higher symmetry of space group Pm-3m.", "The formation energy is relative to fcc Sr (ferromagnetic in r²SCAN+rVV10, unlike the real metal; the moments lower it by about 8 meV per atom), grey Sn and O₂ molecules.", "No moments survive from a start with parallel spins.", "Any gap is under 0.05 eV, as the valence and conduction bands touch or nearly do. They are at most 0.01 eV apart.", "With spin–orbit coupling it has no gap, as the valence and conduction bands touch.", "Its bands, in r²SCAN+rVV10, touch or overlap only slightly, and that functional can close a real gap."]}, "run_times": {"relaxation_and_ground_state": ["The learned potential PET-MAD, first guess at the structure, which DFT may not use (20 atoms): 10 s on 4 vCPUs (Intel Xeon).", "r²SCAN+rVV10 single point, 3 runs (20 atoms): from 13 s (72 k-points, light settings) to 48 s (24 k-points, spin-polarised) on 16 vCPUs, summing to 83 s.", "r²SCAN+rVV10 single point, 5 runs: from 4 s (5 atoms, 256 k-points, light settings) to 53 s (20 atoms, 24 k-points, spin-polarised) on 4 vCPUs, summing to 87 s.", "r²SCAN+rVV10 relaxation, 4 runs (20 atoms): from 29 s (36 k-points, 2 steps) to 2.0 min (72 k-points, 7 steps) on 16 vCPUs, summing to 4.5 min.", "r²SCAN+rVV10 relaxation (5 atoms, 250 k-points, 2 steps): 10 s on 4 vCPUs (Intel Xeon).", "r²SCAN+rVV10 single point with band energies, 3 runs (5 atoms, 500 k-points): from 8 s (bands at 2 k-points) to 26 s (bands at 204 k-points) on 4 vCPUs (Intel Xeon), summing to 49 s.", "r²SCAN+rVV10 single point with density of states (5 atoms, 128 k-points, 1,024-point k-mesh for the density of states): 9 s on 4 vCPUs (Intel Xeon).", "r²SCAN+rVV10+SOC single point with density of states (5 atoms, 128 k-points, 1,024-point k-mesh for the density of states): 14 s on 16 vCPUs (Intel Xeon).", "r²SCAN+rVV10+SOC single point with band energies (5 atoms, 128 k-points, bands at 7 k-points): 30 s on 4 vCPUs (Intel Xeon).", "r²SCAN+rVV10+SOC single point with band energies (5 atoms, 128 k-points, with a search for the band edges): 34 s on 16 vCPUs (AMD EPYC).", "Together these used 2.0 vCPU-hours."]}}